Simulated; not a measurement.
{"formula": "La2PTe", "space_group": "R3m", "property": "relaxed structure and formation energy", "method": {"name": "r²SCAN+rVV10", "program": "dft"}, "notes": ["A learned potential took the relaxation's first steps, and DFT finished it. No distortion of lower symmetry was looked for, except any that an order of spins or orbitals brings, so the crystal may be unstable against one.", "The values with spin–orbit coupling rest on a further run, with no atom moved. All the others leave it out.", "The hull is built from a list of measured and predicted phases of these elements, in the same method. Most of those were relaxed by a learned potential and then loosely by DFT, which in a few left the potential's cell as it was.", "The states at the Fermi level are averaged over about 0.1 eV.", "A label such as La1 counts that element's sites, in the structure's order.", "The formation energy is relative to double hcp La, black P (measured enthalpies usually start from red P or else from white P, which lies higher) and trigonal Te."], "structure": {"cell": {"a": 4.296, "c": 23.046}, "sites": [["La", "3a", 0, 0, 0], ["La", "3a", 0, 0, 0.1915], ["P", "3a", 0, 0, 0.5945], ["Te", "3a", 0, 0, 0.7632]], "relaxed_in": "r²SCAN+rVV10", "before_relaxation": {"source": "a calculated one from the Alexandria database", "space_group": "R3m", "cell": {"a": 4.304, "c": 23.076}, "sites": [["La", "3a", 0, 0, 0], ["La", "3a", 0, 0, 0.1918], ["P", "3a", 0, 0, 0.5948], ["Te", "3a", 0, 0, 0.7633]]}}, "values": {"formation_energy_eV_per_atom": -1.852, "energy_above_hull_meV_per_atom": 62, "cohesive_energy_eV_per_atom": 5.48, "band_gap_eV": 0.0, "states_at_fermi_level_per_eV_per_atom": 0.69, "unenhanced_sommerfeld_coefficient_mJ_per_K2_per_mol_of_atoms": 1.63, "density_g_per_cm3": 5.9, "volume_Å3_per_atom": 30.7, "magnetic_order": "none", "formation_energy_with_spin_orbit_eV_per_atom": -1.85, "band_gap_with_spin_orbit_eV": 0.0, "states_at_fermi_level_with_spin_orbit_per_eV_per_atom": 0.69, "dimensions_of_bonding": 3, "is_polar": true, "nearest_neighbours_Å": {"La–P": 2.96, "La–Te": 3.31}, "neighbours": {"La1": "3 P at 2.99 Å and 3 Te at 3.33 Å [LaP₃Te₃ trigonal prism]", "La2": "3 P at 2.96 Å and 3 Te at 3.31 Å [LaP₃Te₃ octahedron, angles 81 to 93°]", "P": "6 La (3 at 2.96 and 3 at 2.99 Å)", "Te": "6 La (3 at 3.31 and 3 at 3.33 Å)"}, "lowest_mixture_of_other_formulas": [{"formula": "La3PTe2", "space_group": "C2/m", "share_of_atoms": 0.5, "formation_energy_eV_per_atom": -1.892, "structure_is_from": "Alexandria"}, {"formula": "La3P2Te", "space_group": "P-3m1", "share_of_atoms": 0.5, "formation_energy_eV_per_atom": -1.9, "structure_is_from": "OQMD"}], "energy_above_that_mixture_meV_per_atom": 44}, "notes_on_the_results": {"notes": ["Through its 3 P and 3 Te, each La shares a face with 1 La, edges with 9 La, and corners with 9 La (La–P/Te–La 136 to 179°).", "The crystal lies 62 meV per atom above another structure of this formula, one from Alexandria in space group R-3m. That structure has a formation energy of −1.913 eV per atom and 30.5 Å³ per atom, and is listed with 4 atoms in its primitive cell. On its own mesh of k-points, that structure's gap is zero in r²SCAN+rVV10.", "No lower state came from starting with parallel or opposed spins."], "on_the_method": {"known_error": "On compounds with a large volume per atom in our tests, it missed measured formation enthalpies by 0.06 eV per atom and volumes by 1.7% on average. Its competing phases and elements may have used any of our builds. Put on one zero, their energies agreed within 0.13 meV per atom in nine of ten, but about one magnetic run in fifty ended in another state."}}, "run_times": {"relaxation_and_ground_state": ["The learned potential PET-MAD, first guess at the structure, which DFT may not use (4 atoms): 13 s on 4 vCPUs (AMD EPYC).", "r²SCAN+rVV10 single point, 8 runs: from 9 s (4 atoms, 81 k-points, spin-polarised) to 44 s (8 atoms, 128 k-points, spin-polarised, light settings) on 4 vCPUs (Intel Xeon), summing to 2.9 min.", "r²SCAN+rVV10 single point, 2 runs (8 atoms, 128 k-points, spin-polarised, light settings): 5 s each on 16 vCPUs (AMD EPYC).", "r²SCAN+rVV10 relaxation (4 atoms, 392 k-points, 5 steps): 19 s on 4 vCPUs (Intel Xeon).", "r²SCAN+rVV10 relaxation (4 atoms, 2,048 k-points, 4 steps): 23 s on 16 vCPUs (Intel Xeon).", "r²SCAN+rVV10 single point with band energies (4 atoms, 400 k-points, bands at 229 k-points): 32 s on 4 vCPUs (Intel Xeon).", "r²SCAN+rVV10 single point with density of states (4 atoms, 1,323 k-points): 14 s on 16 vCPUs (Intel Xeon).", "r²SCAN+rVV10+SOC single point with density of states (4 atoms, 1,323 k-points): 14 s on 16 vCPUs (AMD EPYC).", "Together these used 32 vCPU-minutes."]}}